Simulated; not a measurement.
{"formula": "Ca3Bi2Sb", "space_group": "P6_3/mcm", "property": "relaxed structure and formation energy", "method": {"name": "r²SCAN+rVV10", "program": "dft", "known_error": "On compounds with a large volume per atom in our tests, it missed measured formation enthalpies by 0.06 eV per atom and volumes by 1.7% on average. Its competing phases and elements may have used any of our builds. Put on one zero, their energies agreed within 0.13 meV per atom in nine of ten, but about one magnetic run in fifty ended in another state."}, "notes": ["A learned potential took the relaxation's first steps, and DFT finished it. No distortion of lower symmetry was looked for, except any that an order of spins or orbitals brings, so the crystal may be unstable against one.", "The values with spin–orbit coupling rest on a further run, with no atom moved. All the others leave it out.", "The hull is built from a list of measured and predicted phases of these elements, in the same method. Most of those were relaxed by a learned potential and then loosely by DFT, which in a few left the potential's cell as it was.", "Without spin–orbit coupling, which lowers free atoms of Tl, Pb, Bi and Po, the cohesive energy is too high.", "The states at the Fermi level are averaged over about 0.1 eV.", "The formation energy is relative to fcc Ca, rhombohedral Bi and rhombohedral Sb.", "Our list of phases has no other structure of this formula, so none was compared."], "structure": {"cell": {"a": 8.415, "c": 6.558}, "sites": [["Ca", "6g", 0.3277, 0, 0.25], ["Bi", "4d", "1/3", "2/3", 0], ["Sb", "2b", 0, 0, 0]], "relaxed_in": "r²SCAN+rVV10", "before_relaxation": {"source": "a calculated one, made by putting other elements into a structure from the Materials Project or the Crystallography Open Database and relaxing it with the learned potential PET-OMat", "space_group": "P6_3/mcm", "cell": {"a": 8.426, "c": 6.764}, "sites": [["Ca", "6g", 0.3268, 0, 0.25], ["Bi", "4d", "1/3", "2/3", 0], ["Sb", "2b", 0, 0, 0]]}}, "values": {"formation_energy_eV_per_atom": -0.985, "energy_above_hull_meV_per_atom": 11, "cohesive_energy_eV_per_atom": 3.41, "band_gap_eV": 0.0, "states_at_fermi_level_per_eV_per_atom": 0.27, "unenhanced_sommerfeld_coefficient_mJ_per_K2_per_mol_of_atoms": 0.63, "density_g_per_cm3": 5.45, "volume_Å3_per_atom": 33.52, "magnetic_order": "none", "formation_energy_with_spin_orbit_eV_per_atom": -0.978, "band_gap_with_spin_orbit_eV": 0.0, "states_at_fermi_level_with_spin_orbit_per_eV_per_atom": 0.26, "dimensions_of_bonding": 3, "is_polar": false, "nearest_neighbours_Å": {"Ca–Sb": 3.21, "Ca–Bi": 3.27}, "neighbours": {"Ca": "2 Sb at 3.21 Å and 4 Bi at 3.27 Å", "Bi": "6 Ca at 3.27 Å and 2 Bi at 3.28 Å", "Sb": "6 Ca at 3.21 Å and 2 Sb at 3.28 Å"}, "lowest_mixture_of_other_formulas": [{"formula": "Ca11Bi10", "space_group": "I4/mmm", "share_of_atoms": 0.438, "formation_energy_eV_per_atom": -0.98, "structure_is_from": "the Materials Project"}, {"formula": "Ca5Sb4", "space_group": "Cmce", "share_of_atoms": 0.375, "formation_energy_eV_per_atom": -1.19, "structure_is_by_analogy": true}, {"formula": "CaBi2", "space_group": "Cmcm", "share_of_atoms": 0.188, "formation_energy_eV_per_atom": -0.641, "structure_is_from": "the Materials Project"}], "energy_above_that_mixture_meV_per_atom": 11}, "notes_on_the_results": {"notes": ["No moments survive from a start with parallel spins. The first, coarse run had moments, which died in the relaxation.", "Its electrons could fill whole bands, but these overlap the next by at least 0.89 eV."]}, "run_times": {"relaxation_and_ground_state": ["r²SCAN+rVV10 single point, 4 runs (12 atoms): from 18 s (150 k-points, light settings) to 41 s (288 k-points) on 4 vCPUs (Intel Xeon), summing to 1.9 min.", "r²SCAN+rVV10 relaxation, 2 runs (12 atoms, 150 k-points, spin-polarised, 4 steps): 4 s each on one H100 GPU.", "r²SCAN+rVV10 relaxation (12 atoms, 288 k-points, 4 steps): 50 s on 4 vCPUs (Intel Xeon 6975P-C).", "r²SCAN+rVV10 single point with band energies (12 atoms, 150 k-points, bands at 68 k-points): 39 s on 4 vCPUs (Intel Xeon 6975P-C).", "r²SCAN+rVV10 single point with density of states (12 atoms, 80 k-points, 640-point k-mesh for the density of states): 48 s on 4 vCPUs (Intel Xeon Platinum 8375C).", "r²SCAN+rVV10+SOC single point with density of states (12 atoms, 80 k-points, 640-point k-mesh for the density of states): 4 s on one H100 GPU.", "Together these used 17 vCPU-minutes and 11 s of an H100."]}}